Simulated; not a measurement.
{"film": "amorphous In–Ga–Zn oxide (In:Ga:Zn = 1:3:2)", "defect": "an oxygen vacancy", "method": "Plane-wave PAW DFT in VASP 6.6.1, with the potentials In_d, Ga_d_GW, Zn, O and H, at 450 eV, in a periodic amorphous cell of about 72 metal atoms, made self-consistent at the one k-point (¼, ¼, ¼). Each run begins with a rough one in PBEsol, which in a charged cell gives a BRMIX warning, as it starts from neutral atoms. Every run is a single point at a structure that r²SCAN relaxed in our DFT code, in a cell that a learned potential had quenched. A defect's structure is a minimum from a search about one site. It needn't be the lowest there, nor its charge the stable one. The cell has one defect for about 100 O, and a uniform background cancels any charge. Its O are matched to the perfect film's by the least movement, which also names any vacant site, and a distance from the defect is from the nearest of that site and its H. The O K edge is the absorption of X-rays by one O's 1s electron, in the dipole approximation, as the mean of three polarisations. The cell is made self-consistent, without spin, with a whole 1s electron or half of one taken from that O and from the cell, in the meta-GGA r²SCAN or LAK. With that density held, the empty levels are found at four special k-points. A line's energy is its level, plus the cost in total energy of the whole hole in the same functional, plus one constant for each method, which puts crystalline ZnO's highest peak at 537.6 eV, the median of seven published spectra, which span 1.1 eV. Lines are Gaussians, 1 eV wide at half height, and there are no vibrations or excitations of a second electron. Everything is for 528 to 548 eV. The edge is where the cross-section first reaches 0.25 Mb, the mean energy is weighted by it, and a peak is a maximum that stands out by 3% of the highest. An initial-state shift is the depth of r²SCAN's 1s level with no hole, less the mean in the perfect cell. For that, the levels of the half of the atoms that lie furthest from the defect are aligned with the perfect cell's. The O is the hydroxyl's, or at a vacancy the one within 4 Å whose level the vacancy changes most, up or down. It's compared with the O at the same site of the perfect film. A film's spectrum would be the mean over all its O. In, Ga and Zn count as bonded to O within 2.65, 2.35 and 2.5 Å, and to H within 2.45, 2.2 and 2.25, and H to O within 1.3.", "film's_making": "The film is modelled by 8 cubic, periodic and stoichiometric cells of 168 atoms, with no surface and no hydrogen of their own. A learned potential cooled each from a melt, at 10 K/ps from 1,900 to 700 K, at no pressure. r²SCAN relaxed the cells to zero pressure, though a cube keeps a shear stress of about 1 GPa, and aged them: it put a vacancy (neutral, and +2) or a proton at each O, or a hydride beside each metal atom, relaxed, undid that and relaxed again, and kept any form that was over 0.04 eV lower with no O–O or metal–metal bond. A wider search can still find lower ones. A sputtered or ALD film isn't made so, and its structure may differ.", "known_errors": "At three sites in r²SCAN with a whole hole, a 3×3×3 mesh in place of the four k-points changed the cross-section by 1% on average, and moved the edge and peaks by at most 0.1 eV, though a faint peak can come or go. No larger cell was tried, and no second code has repeated a spectrum.", "lab_check": "Six measured peaks of crystalline β-Ga₂O₃, In₂O₃ and Mg(OH)₂ were compared with our nearest ones. On the scale that we had fixed beforehand, from the highest peaks of ZnO and MgO, r²SCAN's with a whole hole were 1.0 eV off on average, or 30% of the peaks' spacing, which misses our bar of 15%. That matched different peaks of MgO, so after seeing the spectra we set the scale here on ZnO alone. On it the miss is 0.5 eV (15%) with a whole hole in either functional, which is no fresh test. Half a hole does as well on the oxides, but gives no separate first peak in the hydroxide. The heights weren't checked, and we found no measured spectrum of a film like these or of a defect.", "series": "O K edges: oxygen vacancies in amorphous In–Ga–Zn oxide (In:Ga:Zn = 1:3:2)", "cell": {"name": "cell 6, site 100", "atoms_with_no_defect": "In12 Ga36 Zn24 O96", "side_Å": 12.77, "film's_density_g/cm³": 5.48}, "charge": "0", "metals_about_the_vacant_site_in_the_perfect_film": "InZn2", "atoms_within_4_Å_of_the_defect_or_described_below,_by_their_numbers_in_this_cell,_xyz_in_Å": "the vacant site: 0.00 0.00 0.00; Zn 52: -1.41 0.56 0.90; In 11: 0.16 1.29 -1.24; Zn 65: 1.70 -0.64 0.28; O 96: 1.33 1.49 2.11; O 145: -2.12 -0.99 1.82; O 78: 1.61 -1.34 2.11; O 86: -1.08 0.34 -2.77; O 134: 1.95 -2.06 -1.12; O 112: -2.89 0.81 -0.54; O 102: -1.85 -2.44 -1.13; O 80: 2.03 0.51 -2.52; O 101: 1.82 2.73 -0.69; In 3: -2.62 -0.76 -1.98; O 98: -1.17 3.09 -0.81; O 117: 3.37 0.41 0.06; In 7: -1.65 -2.85 0.86; O 74: -1.60 2.37 1.91; Ga 46: 1.56 0.05 3.28; Ga 36: 2.21 2.76 1.11; Ga 37: 2.25 -1.34 -2.79; Ga 20: 3.36 1.54 -1.49", "O": "atom 78", "is": "the most changed O within 4 Å", "neighbours_(and_how_many_O_each_metal_has)": "Ga at 1.82 Å (4 O), Ga at 1.88 Å (4 O), Zn at 1.96 Å (3 O)", "from_the_defect_Å": 2.97, "in_the_perfect_film": "Ga at 1.81 Å (4 O), Ga at 1.86 Å (4 O), Zn at 1.97 Å (4 O)", "moved_from_there_Å": 0.16, "initial-state_shift_in_r²SCAN_eV": 0.17, "of_which_the_change_from_the_perfect_film_eV": 0.23, "absorption_in_the_perfect_film": {"cross-section_in_Mb_at_every_0.5_eV_from_528_eV": {"r²SCAN, whole hole": "0.00 0.00 0.00 0.00 0.00 0.00 0.01 0.03 0.08 0.21 0.38 0.61 0.85 0.94 1.00 1.03 0.96 0.96 1.00 0.94 0.88 0.83 0.74 0.65 0.58 0.54 0.51 0.47 0.43 0.37 0.31 0.29 0.28 0.28 0.29 0.30 0.34 0.34 0.32 0.33 0.35", "r²SCAN, half a hole": "0.00 0.00 0.00 0.00 0.00 0.00 0.02 0.05 0.11 0.18 0.25 0.44 0.66 0.78 0.89 0.97 0.98 1.06 1.13 1.11 1.12 1.11 0.99 0.89 0.81 0.78 0.73 0.66 0.59 0.47 0.40 0.38 0.36 0.34 0.35 0.38 0.39 0.37 0.37 0.37 0.36", "LAK, whole hole": "0.00 0.00 0.00 0.00 0.00 0.00 0.01 0.04 0.11 0.25 0.42 0.65 0.84 0.90 0.98 1.02 0.96 0.98 1.00 0.89 0.82 0.78 0.69 0.59 0.53 0.49 0.48 0.44 0.41 0.37 0.32 0.29 0.28 0.28 0.28 0.30 0.34 0.34 0.32 0.33 0.33"}, "peaks_in_eV_(and_Mb)": {"r²SCAN, whole hole": "535.3 (1.03), 537.0 (1.00)", "r²SCAN, half a hole": "537.0 (1.13)", "LAK, whole hole": "535.4 (1.02), 536.8 (1.01)"}, "edge_eV": {"r²SCAN, whole hole": 532.62, "r²SCAN, half a hole": 533.0, "LAK, whole hole": 532.5}, "mean_energy_eV": {"r²SCAN, whole hole": 538.66, "r²SCAN, half a hole": 539.12, "LAK, whole hole": 538.6}}, "absorption_with_the_defect": {"cross-section_in_Mb_at_every_0.5_eV_from_528_eV": {"r²SCAN, whole hole": "0.00 0.00 0.00 0.00 0.00 0.00 0.00 0.02 0.09 0.23 0.46 0.80 1.07 0.92 0.80 0.83 0.89 0.95 1.00 0.91 0.77 0.74 0.72 0.65 0.57 0.55 0.55 0.49 0.42 0.39 0.35 0.32 0.31 0.31 0.32 0.33 0.35 0.36 0.35 0.35 0.35", "r²SCAN, half a hole": "0.00 0.00 0.00 0.00 0.00 0.00 0.02 0.06 0.13 0.22 0.35 0.62 0.85 0.84 0.82 0.84 0.89 1.02 1.16 1.10 1.00 0.99 0.93 0.83 0.75 0.78 0.76 0.64 0.56 0.48 0.42 0.41 0.39 0.38 0.39 0.41 0.41 0.39 0.38 0.39 0.37", "LAK, whole hole": "0.00 0.00 0.00 0.00 0.00 0.00 0.01 0.04 0.11 0.27 0.51 0.85 1.01 0.85 0.80 0.86 0.89 0.94 0.96 0.86 0.73 0.71 0.68 0.61 0.54 0.51 0.51 0.45 0.39 0.38 0.35 0.33 0.31 0.30 0.31 0.32 0.34 0.35 0.34 0.35 0.34"}, "peaks_in_eV_(and_Mb)": {"r²SCAN, whole hole": "534.0 (1.07), 537.0 (1.00)", "r²SCAN, half a hole": "534.2 (0.86), 537.1 (1.17), 540.7 (0.79)", "LAK, whole hole": "533.9 (1.02), 536.9 (0.96)"}, "edge_eV": {"r²SCAN, whole hole": 532.56, "r²SCAN, half a hole": 532.63, "LAK, whole hole": 532.45}, "mean_energy_eV": {"r²SCAN, whole hole": 538.71, "r²SCAN, half a hole": 539.09, "LAK, whole hole": 538.65}}, "change_from_the_perfect_film_eV": {"edge": {"r²SCAN, whole hole": -0.06, "r²SCAN, half a hole": -0.37, "LAK, whole hole": -0.05}, "mean energy": {"r²SCAN, whole hole": 0.05, "r²SCAN, half a hole": -0.03, "LAK, whole hole": 0.05}}, "run_times": ["r²SCAN ground state, with core levels and field gradients, in VASP, 2 runs (167 to 168 atoms): 457 to 1,169 s each on 16 vCPUs (AMD EPYC).", "r²SCAN single point with a core hole, and its absorption at that density, in VASP, 2 runs (167 to 168 atoms): 935 to 2,760 s each on 16 vCPUs (AMD EPYC).", "r²SCAN single point with half a core hole, and its absorption at that density, in VASP, 2 runs (167 to 168 atoms): 1,635 to 1,784 s each on 16 vCPUs (AMD EPYC).", "LAK single point with a core hole, and its absorption at that density, in VASP, 2 runs (167 to 168 atoms): 2,045 to 3,227 s each on 16 vCPUs (AMD EPYC).", "LAK ground state, with core levels and field gradients, in VASP, 2 runs (167 to 168 atoms): 613 to 1,014 s each on 16 vCPUs (AMD EPYC, Intel Xeon)."]}